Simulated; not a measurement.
{"formula": "SrCo(CO3)2", "space_group": "P-1", "property": "surface energy and band edges", "of": {"face": "(1 0 -2)", "termination": "O, with O at 0.35 Å and SrCoC2O2 at 0.94 Å beneath it as cut"}, "method": {"name": "r²SCAN+U (U = 2.3 eV on Co) on a slab, with HSE06 for the band edges that are marked so", "program": "dft", "known_error": "Magnets with a gap are untested, and on ten faces of other crystals ionisation energies were on average 0.8 eV too low in r²SCAN and 0.4 eV off in HSE06, and up to 1.7 and 1.1 too low. No slab in those tests had a U."}, "notes": ["The slab was started in the crystal's magnetic order, and no other was tried at the face.", "The band edges are the crystal's own, and leave out the face's states in the gap.", "The moments are sizes, for each element's outermost atoms, however deep those lie. Each is within a sphere whose radius is about 0.4 of its atom's shortest bond, so a change in that bond at the face changes the value by that alone.", "The cut breaks 5.1 Co–O (2.10 Å) and 5.1 Sr–O (2.54 Å) bonds per nm², for the two new faces together.", "In the slab's middle, the orbitals that have a U started from the crystal's own filling. Near its faces they went on from a thinner slab's, which had started from that too. The free atoms were slightly shaken. The outer ions' other fillings weren't searched, and one may lie lower.", "The slab is bare and stoichiometric. A learned potential (PET-OMat) chose its cut and starting positions, from which r²SCAN+U relaxed it, with its middle held. A reconstruction may have been missed.", "The remaining notes are on the crystal's structure and ground state.", "The crystal's structure is within 0.1 Å of space group R-3.", "In our tests on oxides, the gap in r²SCAN with a U missed measured ones by 0.5 eV on average, and was about as often too wide as too narrow.", "r²SCAN+U can choose the wrong magnetic order, or give one to a crystal that really has none.", "With a U, an order of the d orbitals can distort a crystal far more than it really does."], "caution": "Some of these results are doubtful; see the notes after them.", "structure": {"cell": {"a": 4.904, "b": 4.908, "c": 6.219, "alpha": 90.47, "beta": 112.91, "gamma": 119.58}, "sites": [["Sr", "1a", 0, 0, 0], ["Co", "1g", 0, 0.5, 0.5], ["C", "2i", 0.4783, 0.2378, 0.7183], ["O", "2i", 0.2352, 0.5293, 0.2756], ["O", "2i", 0.2485, 0.2903, 0.7236], ["O", "2i", 0.4325, 0.9569, 0.7242]], "relaxed_in": "r²SCAN+U (U = 2.3 eV on Co)", "starting_structure": "a guess, made by putting other elements into a known structure and scaling its cell", "slab": {"atoms": 120, "thickness_A": 17.8, "surface_cell": {"a": 9.35, "b": 9.36, "gamma": 63.3}}}, "values": {"surface_energy_J_per_m2": 0.47, "ionisation_energy_eV": 5.89, "electron_affinity_eV": 2.34, "ionisation_energy_hse06_eV": 6.51, "electron_affinity_hse06_eV": 1.74, "gap_at_face_eV": 3.42, "empty_surface_states_below_conduction_bottom_eV": 0.13, "tensile_surface_stress_averaged_over_directions_N_per_m": 1.4, "outer_atoms_move_out_from_slab_middle_A": {"O": -0.28}, "moment_within_spheres_of_topmost_atoms_μB": {"Co": 2.6}, "their_moment_within_spheres_in_the_crystal_μB": {"Co": 2.65}}, "ground_state": {"method": "r²SCAN+U", "program": "dft", "energy_above_hull_meV_per_atom": 26, "magnetic_order": "antiferromagnetic"}, "notes_on_the_results": {"notes": ["In HSE06 the crystal and the slab may have their open shells in different states, so its band edges are less sure.", "The remaining notes are on the crystal's structure and ground state.", "The crystal's relaxation began in space group R-3 with 10 atoms in the primitive cell, and didn't keep that symmetry."]}, "run_times": {"this_property": ["The learned potential PET-OMat, first guess at the structure, which DFT may not use (20 atoms): 10 s on 4 vCPUs (Intel Xeon).", "The learned potential PET-OMat, screening and relaxations of candidate slabs, 4 runs: from 2.1 min (at most 96 atoms, 1 face) to 10 min (at most 96 atoms, 12 faces) on 16 vCPUs, summing to 19 min.", "r²SCAN+U relaxation in a fixed cell, 9 runs (spin-polarised): from 24 s (20 atoms, 81 k-points, 6 steps) to 14 min (80 atoms, 8 k-points, cell with vacuum, 8 steps) on 16 vCPUs, summing to 37 min.", "r²SCAN+U single point, 12 runs (spin-polarised): from 8 s (20 atoms, 81 k-points) to 4.8 min (120 atoms, 9 k-points, cell with vacuum) on 16 vCPUs, summing to 17 min.", "r²SCAN+U single point with band energies, 4 runs (spin-polarised): from 4 s (20 atoms, 40 k-points, bands at 1 k-point) to 13 min (120 atoms, 10 k-points, bands at 22 k-points, cell with vacuum) on 16 vCPUs, summing to 23 min.", "r²SCAN+U single point with band energies (20 atoms, 24 k-points, bands at 1 k-point, spin-polarised): 16 s on 4 vCPUs (Intel Xeon).", "HSE06 single point with band energies (20 atoms, 24 k-points, bands at 3 k-points, spin-polarised): 2.3 min on 16 vCPUs (Intel Xeon).", "HSE06 single point (80 atoms, 3 k-points, spin-polarised, cell with vacuum): 3.6 h on 16 vCPUs (Intel Xeon).", "HSE06 single point, 2 runs (80 atoms, 4 k-points, spin-polarised, cell with vacuum): 3.7 to 4.4 h each on 32 vCPUs (Intel Xeon).", "Together these used 342 vCPU-hours.", "These runs were for 3 cuts of its faces together."]}}